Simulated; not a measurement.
{"formula": "NpBr3", "space_group": "P6_3/m", "property": "a calculation that gave no result", "of": {"calculation": "the phonons' Boltzmann equation", "settings": {"functional": "r2SCAN", "temperature": 300, "grain": 100}}, "method": {"name": "the phonons' Boltzmann equation, for the crystal as relaxed in r²SCAN+rVV10", "program": "dft"}, "notes": ["The remaining notes are on the crystal's structure and ground state.", "A partly filled 5f shell has several states in r²SCAN, and a calculation can end in one that is up to 0.1 eV per atom above the lowest, with another gap and another ranking of the magnetic orders.", "The ground state's moments on neptunium are the spins alone, without the orbital moments that spin–orbit coupling brings. The real moments on neptunium, and their order, may be quite different, or they may vanish.", "r²SCAN puts the filled 5f levels of neptunium too high and the empty ones too low, so the real gap may be much wider than r²SCAN's, as it was by 1.5 to 2 eV in our tests of three dioxides.", "With spin–orbit coupling a gap in r²SCAN+rVV10 is usually too narrow, so it needn't be nearer the real one than the gap without.", "r²SCAN+rVV10 can choose the wrong magnetic order, or give one to a crystal that really has none."], "caution": "The crystal's structure or ground state is in some doubt; see the notes after the results.", "structure": {"cell": {"a": 7.901, "c": 4.406}, "sites": [["Np", "2c", "1/3", "2/3", 0.25], ["Br", "6h", 0.3845, 0.0852, 0.25]], "relaxed_in": "r²SCAN+rVV10", "starting_structure": "a measured one from the Crystallography Open Database"}, "ground_state": {"method": "r²SCAN+rVV10", "program": "dft", "energy_above_hull_meV_per_atom": 0, "magnetic_order": "antiferromagnetic", "kind_of_order_is_decided_in_this_method": false}, "notes_on_the_results": {"notes": ["The conductivity isn't settled, since in 2 of the first 2 pairs of displaced supercells the electrons settled with other magnetic moments than the crystal's at rest.", "The remaining notes are on the crystal's structure and ground state.", "In its magnetic order, a distortion shifts atoms by up to 0.04 Å, which is averaged out in the structure that is given.", "Its orders lie further apart than couplings of spins could put them, mostly by their fillings of the 5f orbitals, so the order is in doubt."]}, "run_times": {"this_calculation": ["Drawing of randomly displaced supercells: 1 s on 4 vCPUs (Intel Xeon).", "r²SCAN+rVV10 single point, with its SCF unconverged, 2 runs (80 atoms, 4 k-points, spin-polarised): 27 to 29 min each on 16 vCPUs (AMD EPYC).", "r²SCAN+rVV10 single point, 2 runs (80 atoms, 4 k-points, spin-polarised): 40 to 96 min each on 32 vCPUs (AMD EPYC).", "r²SCAN+rVV10 single point, 2 runs (48 atoms, 4 k-points, spin-polarised): 30 to 41 min each on 16 vCPUs (AMD EPYC).", "Together these used 106 vCPU-hours."]}}